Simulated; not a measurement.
{"material": "amorphous SiO₂/largely crystalline HfO₂ with an oxide layer of 75% Ta and 25% B", "family": "dipole layers between amorphous silica and largely crystalline hafnia", "design": {"dopant": "Ta", "codopant": "B", "share": 25}, "added_cations_1e14_per_cm2": {"B": 1.81, "Ta": 5.44}, "method": "Learned potentials made this structure. NEP89 quenched the two films, and PET-MAD relaxed them, and then, with every mass set to 25 u, melted the middle of the stack at 5000 K, held it at 3200 K for 4.5 ps, cooled it to 1400 K in 9 ps and then to 100 K, and relaxed it. r²SCAN at 500 eV (PAW, Γ point, dipole correction) then relaxed it for up to 12 steps, towards 0.12 eV/Å. Atoms tagged 0 stayed where the potentials put them, and those tagged 2 moved as one body. The undoped stacks' and crystalline oxides' values were calculated beforehand in the DFT code, with the same PAW files. A threshold shift is the vacuum step of a blank, which is the same stack with a layer of HfO₂, less this stack's.", "check_against_measurements": "This method missed its check: for six elements, differences between mean shifts were 0.32 V off, where 0.25 was allowed and predicting no change gives 0.44. That supports a large change's direction, and not its size. The other quantities are unchecked.", "limits": "There is no silicon channel, gate metal or fixed charge, and the layer was put at the interface by hand. The potentials have no explicit long-range electrostatics. PET-MAD's energies favour large dipoles more than r²SCAN's do, so it probably exaggerates differences between layers. The slab's free faces can set its gap. The melt's height is fixed by an assumed volume for each oxide, which the added thickness mostly repeats.", "note": "This is one small glass. Its step scatters from glass to glass by 0.6 to 1.2 V, depending on the layer, so only the mean of many is a prediction. A state's shares are as the DFT code divides it among the atoms, and another division would give other shares.", "zero_of_the_shifts": "The blank only adds HfO₂ to HfO₂, which should shift nothing, yet its vacuum step lies 0.26 ± 0.05 V from that of the stack with no layer, for an unknown cause. So the zero of these shifts is unsure by about that much, and those from the blank were mostly more negative than the measured ones. This layer's mean shift is negative from the blank and positive from the stack with no layer, so the calculation doesn't show which way it moves a threshold.", "threshold_shift_of_all_cells_V": {"mean": -0.189, "standard_error": 0.071, "cells": 127, "mean_from_the_stack_with_no_layer": 0.075}, "r2SCAN": {"vacuum_step_hafnia_less_silica_eV": -1.736, "slab_gap_eV": 3.819, "highest_filled_state_shares": {"Si": 0.0, "O": 0.94, "Hf": 0.02, "B": 0.02, "Ta": 0.02}, "lowest_empty_state_shares": {"Si": 0.0, "O": 0.35, "Hf": 0.1, "B": 0.01, "Ta": 0.54}, "threshold_shift_V": 0.263, "largest_force_left_eV_per_angstrom": 0.043, "dopants": {"B": {"effective_coordination_number": 2.98, "oxygen_bond_angstrom": 1.371, "share_of_its_oxygens_on_Si": 0.17, "share_of_its_oxygens_on_Hf": 0.5}, "Ta": {"effective_coordination_number": 4.85, "oxygen_bond_angstrom": 1.924, "share_of_its_oxygens_on_Si": 0.12, "share_of_its_oxygens_on_Hf": 0.72}}, "Si_O_Si_bridges": 44, "oxygens_on_one_Si": 8, "O_O_bonds": 0}, "structure_from_the_learned_potentials": {"cell_angstrom": [10.5, 10.5, 30.0], "elements": "Si Si O O O O O Si O O Si O O O Si O O O Si O O Si Si O O O O Si O O O O Si O Si O Si O Si O O O O O Si O Si Si Si O O Si Si O O O O O O Si O O O O O Si O Si Si O Si O O O O Hf O Hf Hf Hf O O O O O O Hf Hf Hf O O O Hf Hf Hf O O O O O Hf O O O O Hf Hf O O Hf O Hf O O O Hf Hf O O O Hf Hf O O Hf O Hf Hf O Hf O Hf O O O O O O O O O O O O B O O O O O Ta O O O O O O O Ta O Ta O Ta Ta O O O Ta O B", "tags": "00011101010000001100100100011011000111101101111110000000010110110001011022212212211211211212211211212222111122221212121212111122212211111111222211111111111111111111111111", "positions_angstrom": [[7.484, 8.54, 6.377], [7.099, 0.85, 6.365], [1.597, 6.34, 6.034], [5.477, 0.412, 12.449], [3.668, 2.328, 12.985], [7.927, 0.424, 11.809], [4.735, 9.194, 9.043], [2.475, 8.584, 11.932], [6.748, 2.186, 5.499], [10.407, 10.406, 12.027], [2.865, 2.581, 6.502], [6.34, 3.605, 7.61], [8.898, 7.745, 6.424], [1.711, 3.65, 6.065], [1.023, 4.974, 6.676], [5.766, 0.5, 7.265], [1.564, 4.975, 12.883], [9.27, 2.752, 16.226], [5.43, 6.338, 6.14], [4.28, 2.982, 5.862], [7.576, 3.548, 14.386], [6.027, 9.98, 8.516], [9.657, 0.68, 8.196], [9.641, 2.227, 11.27], [5.428, 6.012, 7.756], [2.886, 7.628, 7.991], [1.308, 4.886, 8.278], [2.892, 1.084, 12.249], [4.115, 3.679, 10.272], [9.919, 5.189, 6.484], [6.463, 0.29, 9.806], [1.399, 6.172, 10.562], [6.574, 5.019, 8.392], [10.076, 2.051, 8.99], [5.82, 3.424, 6.069], [1.526, 3.186, 10.311], [6.479, 0.907, 11.289], [0.159, 10.102, 14.564], [1.809, 6.383, 12.112], [6.456, 7.503, 5.711], [1.48, 1.585, 13.049], [9.893, 4.62, 9.953], [7.07, 8.876, 7.925], [3.298, 7.139, 12.16], [5.579, 3.897, 10.982], [6.433, 4.841, 9.966], [8.426, 2.28, 14.878], [0.113, 0.714, 13.429], [9.332, 0.6, 11.054], [3.097, 2.569, 8.101], [2.08, 8.963, 5.905], [1.762, 10.338, 6.736], [2.645, 7.499, 6.387], [8.332, 1.097, 7.385], [2.472, 10.2, 8.179], [7.482, 9.965, 5.565], [10.321, 6.966, 8.435], [2.448, 8.829, 10.341], [4.007, 6.961, 5.697], [0.461, 5.736, 9.362], [2.891, 9.991, 12.596], [2.395, 1.121, 5.981], [9.382, 10.346, 9.584], [3.09, 1.274, 10.634], [0.201, 0.15, 7.065], [9.241, 6.435, 7.314], [7.943, 5.784, 8.005], [10.412, 3.087, 10.142], [3.154, 8.936, 8.913], [1.092, 7.836, 12.5], [2.966, 2.678, 9.741], [5.884, 4.93, 5.413], [5.706, 4.179, 22.571], [5.709, 7.68, 22.564], [8.234, 0.686, 22.765], [5.816, 7.642, 20.516], [8.231, 7.684, 22.762], [4.45, 0.68, 24.148], [5.801, 0.633, 20.437], [9.7, 4.182, 24.16], [2.98, 7.676, 22.755], [1.588, 5.856, 20.844], [9.558, 5.851, 20.54], [0.459, 0.692, 22.567], [6.527, 6.367, 14.602], [7.265, 7.674, 19.129], [4.451, 4.178, 24.154], [5.878, 4.556, 14.369], [5.67, 0.491, 14.438], [5.74, 2.432, 24.528], [2.679, 5.722, 17.515], [0.455, 4.18, 22.577], [9.7, 7.683, 24.149], [4.562, 5.696, 17.815], [5.811, 4.316, 20.408], [3.3, 2.426, 24.583], [9.7, 9.805, 19.8], [3.83, 9.625, 17.736], [0.491, 9.434, 24.511], [1.971, 8.06, 18.852], [1.868, 9.43, 23.044], [0.458, 7.678, 22.566], [2.984, 0.683, 22.758], [3.301, 9.428, 24.569], [6.893, 5.93, 21.036], [8.01, 9.506, 18.783], [0.213, 4.142, 20.329], [3.729, 4.612, 14.468], [8.55, 5.938, 24.582], [9.703, 0.684, 24.152], [5.71, 0.69, 22.569], [1.864, 2.43, 23.057], [1.316, 3.369, 18.419], [5.739, 9.431, 24.516], [1.613, 9.442, 20.938], [7.116, 5.932, 23.053], [0.283, 0.826, 20.482], [8.231, 4.183, 22.774], [9.626, 1.899, 13.855], [3.301, 5.933, 24.58], [0.5, 7.424, 20.346], [7.118, 9.434, 23.052], [4.066, 3.765, 19.542], [4.423, 9.161, 20.392], [1.206, 7.095, 17.057], [8.105, 6.416, 16.79], [4.448, 7.677, 24.143], [1.863, 5.927, 23.056], [8.552, 9.433, 24.58], [8.369, 5.934, 18.718], [0.49, 5.934, 24.528], [7.116, 2.434, 23.059], [1.662, 0.674, 18.912], [4.642, 6.24, 19.779], [2.676, 7.827, 15.737], [6.778, 0.51, 18.769], [10.168, 7.15, 18.518], [8.906, 8.37, 14.527], [6.96, 9.482, 20.927], [5.167, 4.199, 16.546], [8.552, 2.432, 24.587], [5.739, 5.931, 24.52], [0.492, 2.43, 24.53], [2.98, 4.179, 22.771], [4.702, 2.909, 16.386], [7.858, 9.114, 16.904], [1.774, 2.528, 20.827], [6.548, 2.47, 20.876], [0.252, 5.494, 16.169], [7.5, 0.982, 15.054], [4.175, 8.8, 16.074], [9.652, 4.363, 18.433], [5.15, 2.33, 15.249], [9.684, 2.429, 20.457], [3.797, 2.348, 17.284], [0.102, 8.437, 16.153], [3.919, 1.005, 19.841], [5.534, 4.553, 12.427], [2.913, 2.426, 18.98], [6.36, 2.487, 11.073], [2.884, 9.653, 19.374], [5.241, 7.325, 16.93], [0.183, 3.812, 16.84], [7.476, 7.731, 15.614], [3.898, 10.426, 15.16], [5.935, 9.013, 15.054], [1.5, 3.16, 15.469], [2.418, 3.572, 13.884], [6.676, 4.772, 18.704], [10.059, 8.965, 15.06]]}, "structure_after_r2SCAN": {"cell_angstrom": [10.5, 10.5, 30.0], "elements": "Si Si O O O O O Si O O Si O O O Si O O O Si O O Si Si O O O O Si O O O O Si O Si O Si O Si O O O O O Si O Si Si Si O O Si Si O O O O O O Si O O O O O Si O Si Si O Si O O O O Hf O Hf Hf Hf O O O O O O Hf Hf Hf O O O Hf Hf Hf O O O O O Hf O O O O Hf Hf O O Hf O Hf O O O Hf Hf O O O Hf Hf O O Hf O Hf Hf O Hf O Hf O O O O O O O O O O O O B O O O O O Ta O O O O O O O Ta O Ta O Ta Ta O O O Ta O B", "tags": "00011101010000001100100100011011000111101101111110000000010110110001011022212212211211211212211211212222111122221212121212111122212211111111222211111111111111111111111111", "positions_angstrom": [[7.484, 8.54, 6.377], [7.099, 0.85, 6.365], [1.597, 6.34, 6.034], [5.675, 0.435, 12.491], [3.915, 2.3, 12.946], [8.069, 0.416, 11.808], [4.735, 9.194, 9.043], [2.709, 8.526, 11.907], [6.748, 2.186, 5.499], [10.542, 10.305, 12.06], [2.865, 2.581, 6.502], [6.34, 3.605, 7.61], [8.898, 7.745, 6.424], [1.711, 3.65, 6.065], [1.023, 4.974, 6.676], [5.766, 0.5, 7.265], [1.93, 4.924, 12.882], [9.677, 2.793, 16.271], [5.43, 6.338, 6.14], [4.28, 2.982, 5.862], [7.955, 3.488, 14.366], [6.027, 9.98, 8.516], [9.657, 0.68, 8.196], [9.848, 2.156, 11.319], [5.428, 6.012, 7.756], [2.886, 7.628, 7.991], [1.308, 4.886, 8.278], [3.162, 1.014, 12.236], [4.21, 3.659, 10.302], [9.919, 5.189, 6.484], [6.535, 0.228, 9.816], [1.407, 6.159, 10.589], [6.574, 5.019, 8.392], [10.076, 2.051, 8.99], [5.82, 3.424, 6.069], [1.619, 3.139, 10.291], [6.626, 0.892, 11.27], [0.552, 9.986, 14.578], [2.043, 6.323, 12.066], [6.456, 7.503, 5.711], [1.755, 1.438, 13.03], [9.952, 4.579, 9.988], [7.07, 8.876, 7.925], [3.533, 7.067, 11.938], [5.696, 3.866, 10.983], [6.483, 4.857, 9.967], [8.808, 2.26, 14.961], [0.402, 0.592, 13.444], [9.499, 0.549, 11.085], [3.097, 2.569, 8.101], [2.08, 8.963, 5.905], [1.762, 10.338, 6.736], [2.645, 7.499, 6.387], [8.332, 1.097, 7.385], [2.472, 10.2, 8.179], [7.482, 9.965, 5.565], [10.321, 6.966, 8.435], [2.455, 8.841, 10.347], [4.007, 6.961, 5.697], [0.47, 5.731, 9.377], [3.23, 9.907, 12.561], [2.395, 1.121, 5.981], [9.482, 10.325, 9.594], [3.274, 1.246, 10.616], [0.201, 0.15, 7.065], [9.241, 6.435, 7.314], [7.943, 5.784, 8.005], [10.505, 3.052, 10.148], [3.154, 8.936, 8.913], [1.408, 7.762, 12.618], [3.066, 2.653, 9.745], [5.884, 4.93, 5.413], [6.371, 4.162, 22.663], [6.373, 7.663, 22.657], [8.898, 0.669, 22.857], [6.474, 7.626, 20.609], [8.895, 7.667, 22.854], [5.114, 0.662, 24.24], [6.45, 0.61, 20.519], [10.364, 4.165, 24.252], [3.644, 7.659, 22.848], [2.248, 5.836, 20.926], [10.214, 5.822, 20.644], [1.124, 0.675, 22.659], [6.99, 6.279, 14.668], [7.927, 7.649, 19.232], [5.116, 4.16, 24.246], [6.267, 4.501, 14.364], [6.102, 0.458, 14.457], [6.404, 2.414, 24.62], [3.346, 5.72, 17.628], [1.12, 4.163, 22.669], [10.364, 7.666, 24.241], [5.228, 5.648, 17.893], [6.43, 4.286, 20.498], [3.965, 2.408, 24.675], [10.355, 9.791, 19.845], [4.505, 9.535, 17.839], [1.156, 9.417, 24.603], [2.574, 8.058, 18.934], [2.532, 9.413, 23.136], [1.122, 7.661, 22.659], [3.648, 0.666, 22.85], [3.965, 9.41, 24.661], [7.544, 5.895, 21.114], [8.647, 9.478, 18.833], [0.852, 4.107, 20.421], [4.09, 4.562, 14.555], [9.214, 5.921, 24.674], [10.368, 0.667, 24.244], [6.375, 0.673, 22.661], [2.528, 2.413, 23.149], [1.91, 3.298, 18.449], [6.404, 9.414, 24.608], [2.275, 9.433, 21.036], [7.78, 5.915, 23.146], [0.946, 0.777, 20.571], [8.896, 4.166, 22.866], [9.955, 1.783, 13.929], [3.966, 5.916, 24.672], [1.154, 7.39, 20.429], [7.783, 9.417, 23.144], [4.698, 3.764, 19.58], [5.083, 9.158, 20.505], [1.833, 7.038, 17.143], [8.667, 6.329, 16.891], [5.113, 7.66, 24.236], [2.528, 5.91, 23.148], [9.217, 9.416, 24.672], [8.986, 5.885, 18.822], [1.155, 5.917, 24.62], [7.78, 2.417, 23.151], [2.316, 0.638, 18.997], [5.309, 6.24, 19.845], [3.313, 7.735, 15.799], [7.408, 0.47, 18.849], [10.804, 7.083, 18.599], [9.389, 8.194, 14.615], [7.626, 9.465, 21.015], [5.718, 4.151, 16.554], [9.216, 2.415, 24.68], [6.404, 5.914, 24.612], [1.156, 2.412, 24.623], [3.645, 4.162, 22.863], [5.19, 2.885, 16.381], [8.422, 9.026, 16.975], [2.446, 2.518, 20.898], [7.189, 2.45, 20.965], [0.868, 5.409, 16.313], [7.857, 0.992, 15.227], [4.775, 8.742, 16.143], [10.228, 4.278, 18.569], [5.51, 2.326, 15.185], [10.357, 2.391, 20.601], [4.36, 2.322, 17.334], [0.716, 8.266, 16.111], [4.582, 0.988, 19.871], [5.76, 4.484, 12.45], [3.526, 2.408, 19.05], [6.496, 2.462, 10.995], [3.546, 9.628, 19.46], [5.914, 7.28, 16.978], [0.686, 3.721, 16.918], [7.959, 7.612, 15.722], [4.397, 10.368, 15.262], [6.468, 8.977, 15.068], [1.898, 3.036, 15.499], [2.79, 3.544, 13.917], [7.277, 4.721, 18.786], [10.562, 8.8, 15.078]]}, "run_times": ["melt and quench of 2 cells with the learned potential PET-MAD, 64 runs (170 atoms): 2,229 to 7,857 s each on 4 vCPUs (AMD EPYC, Intel Xeon).", "r²SCAN relaxation, 128 runs (170 atoms): 117 to 1,176 s each on 16 vCPUs (AMD EPYC, Intel Xeon).", "HSE06 single point, 4 runs (170 atoms): 427 to 1,407 s each on 16 vCPUs (AMD EPYC, Intel Xeon)."]}